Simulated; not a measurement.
{"material": "amorphous Bi₆₉Te₃₁ oxide", "family": "optical oxide films and glasses", "design": {"base": "Bi", "second": "Te", "second_percent": 31, "third": null, "third_percent": 0, "fourth": null, "fourth_percent": 0}, "nominal_atomic_percent": {"Bi": 25.99, "O": 62.34, "Te": 11.68}, "method": "One cell of this glass, which learned potentials quenched from the melt and DFT then relaxed. One cell's values scatter about the glass's. Springs kept the hot anions from pairing. So fast a quench leaves more disorder than a real glass has, and the composition may really crystallise or unmix. VASP then calculated the cells in r²SCAN+rVV10 at one k-point, without spin. A cell counts as relaxed if no force is over 0.15 eV/Å. A learned potential proposes how the ions follow a strain or a field, and directions in which it slides are pinned. That can leave one cell's modulus a fifth too high. The moduli are Voigt's averages, an upper bound. Neighbours are counted within 1.32 times the cation's usual distance to its three nearest anions, and their means are over the cations. The mean bond length averages each kind of bond's median. The formation energy is from the elements' crystals and molecules, whose runs had their own cutoff and k-meshes, with no correction. The electrons' responses are plain r²SCAN's. The spectrum is of independent electrons on a finer mesh, with the empty bands raised by HSE06's shift. Tauc's line is fitted where α is 30,000 to 200,000 per cm, and no gap is given where it ends well below the cells' lowest transitions. The index is at 633 nm, from ε∞ in a finite field, with that spectrum's dispersion.", "check_against_measurements": {"summary": "Against measurements on dense films and bulk glasses of oxides and oxynitrides, this method's mean error, and its root-mean-square error in a change, were: density 1% low and 5% (45 cases); Young's modulus 18% low and 21% (29 cases); index 1% high and 3% (34 cases); dielectric constant κ 3% low and 37% (76 cases); Tauc gap 13% low and 23% (31 cases, and 1 with no value). Over amorphous materials of all sorts, they were 1% high and 2% for 50 bond lengths, and 1% high and 13% for 53 coordination numbers. No formation energy or thermal conductivity was compared.", "properties": {"density": {"bar": "met", "least_change_taken_as_resolved": "12%"}, "Young's modulus": {"bar": "missed, with an error in a change of 21% (23% among films), against a bar of 11% and 64% for predicting no change", "least_change_taken_as_resolved": "26%"}, "refractive index": {"bar": "missed, with an error in a change of 4.1% among films, against a bar of 3.5% and 19% for predicting no change", "least_change_taken_as_resolved": "7%"}, "dielectric constant κ": {"bar": "missed, with an error in a change of 37% (45% among films), against a bar of 15% and 90% for predicting no change", "least_change_taken_as_resolved": "57%"}, "Tauc gap": {"bar": "missed, with an error in a change of 23%, against a bar of 9% and 39% for predicting no change", "least_change_taken_as_resolved": "26%"}, "mean bond length": {"bar": "missed, with an error in a change of 2.7% among films, against a bar of 2% and 22% for predicting no change", "least_change_taken_as_resolved": "4%"}, "mean coordination number": {"bar": "missed, with an error in a change of 13% (15% among films), against a bar of 10% and 69% for predicting no change", "least_change_taken_as_resolved": "17%"}}}, "atoms_in_the_cell": {"Bi": 26, "O": 61, "Te": 11}, "density_g_per_cm3": 7.506, "youngs_modulus_gpa": 41.599, "mean_coordination": 5.027, "mean_bond_length_angstrom": 2.234, "formation_energy_ev_per_atom": -1.254, "bulk_modulus_gpa": 32.682, "shear_modulus_gpa": 16.15, "failures": [], "structure_from_the_learned_potential": {"cubic_cell_side_angstrom": 12.066, "positions_angstrom": {"Bi": [[4.776, 10.605, 9.258], [4.931, 3.161, 3.492], [0.105, 5.925, 2.149], [7.554, 9.874, 6.169], [7.586, 9.768, 0.127], [0.778, 5.378, 7.46], [2.043, 0.864, 10.235], [11.45, 8.718, 6.785], [10.616, 0.574, 11.463], [3.363, 10.858, 5.251], [11.46, 1.635, 7.726], [5.549, 0.995, 11.55], [7.796, 5.028, 2.857], [5.596, 8.651, 3.619], [6.98, 11.76, 3.417], [4.806, 5.643, 0.754], [8.064, 3.714, 10.943], [8.267, 2.245, 5.243], [8.243, 0.144, 8.911], [9.226, 5.418, 7.603], [11.421, 3.823, 10.453], [10.579, 2.212, 2.54], [1.912, 3.219, 0.805], [9.571, 8.129, 3.732], [6.467, 7.074, 9.672], [1.745, 7.377, 10.404]], "O": [[1.264, 9.904, 4.822], [11.218, 10.483, 0.309], [3.584, 11.006, 2.967], [11.817, 7.834, 1.127], [8.877, 3.283, 3.426], [1.701, 9.402, 0.021], [6.237, 3.899, 1.965], [1.835, 7.411, 6.07], [11.336, 3.748, 7.584], [8.259, 8.185, 10.953], [3.312, 9.643, 7.223], [2.632, 2.896, 10.867], [8.298, 6.307, 5.311], [3.436, 7.378, 1.166], [9.212, 0.169, 2.731], [2.714, 1.727, 4.138], [3.637, 8.814, 4.658], [11.654, 11.443, 9.904], [8.103, 11.956, 5.229], [3.85, 8.65, 10.691], [2.71, 7.038, 8.499], [6.199, 8.105, 5.631], [4.41, 0.821, 9.806], [7.912, 6.951, 8.162], [9.522, 4.864, 9.734], [3.383, 0.04, 0.25], [5.626, 10.651, 4.904], [10.363, 1.81, 9.546], [6.512, 1.691, 4.119], [1.283, 1.865, 8.477], [7.767, 9.494, 3.889], [5.868, 8.46, 0.604], [3.666, 5.499, 10.906], [5.306, 8.346, 8.364], [0.393, 3.348, 3.229], [5.949, 10.783, 11.075], [10.978, 6.625, 7.325], [0.415, 8.764, 9.26], [0.537, 4.787, 0.359], [2.049, 4.229, 5.372], [3.417, 4.466, 1.75], [0.587, 5.626, 9.551], [11.803, 7.566, 4.444], [6.577, 11.064, 8.237], [5.78, 6.378, 3.814], [7.382, 1.434, 10.301], [10.362, 1.617, 4.637], [5.296, 3.353, 11.279], [10.613, 9.846, 2.938], [5.864, 5.008, 9.17], [11.892, 0.277, 2.92], [7.904, 5.62, 0.165], [9.662, 9.051, 5.699], [0.43, 1.632, 11.618], [4.527, 1.481, 2.129], [10.183, 9.826, 8.202], [10.14, 5.706, 1.79], [9.82, 3.143, 11.949], [8.983, 11.025, 10.485], [8.642, 8.006, 1.47], [6.776, 4.23, 4.799]], "Te": [[3.801, 7.82, 7.136], [10.541, 11.533, 3.98], [1.62, 8.109, 4.312], [1.239, 2.667, 4.844], [9.356, 6.874, 0.149], [3.978, 9.079, 0.456], [4.276, 4.029, 9.832], [10.876, 9.679, 9.976], [6.452, 6.064, 5.625], [0.401, 9.637, 1.397], [2.923, 0.448, 2.051]]}}, "structure_relaxed_by_dft": {"cubic_cell_side_angstrom": 12.001, "positions_angstrom": {"Bi": [[4.713, 10.484, 9.195], [4.874, 3.207, 3.505], [0.188, 5.893, 2.146], [7.526, 9.828, 6.134], [7.607, 9.693, 0.124], [0.796, 5.377, 7.416], [2.027, 0.801, 10.19], [11.413, 8.692, 6.751], [10.522, 0.598, 11.414], [3.35, 10.83, 5.229], [11.375, 1.573, 7.665], [5.513, 0.939, 11.535], [7.761, 5.046, 2.824], [5.567, 8.62, 3.577], [6.913, 11.733, 3.389], [4.783, 5.618, 0.751], [7.969, 3.651, 10.939], [8.223, 2.259, 5.212], [8.194, 0.113, 8.841], [9.171, 5.371, 7.561], [11.353, 3.801, 10.352], [10.536, 2.243, 2.487], [1.919, 3.2, 0.766], [9.538, 8.088, 3.704], [6.436, 7.032, 9.654], [1.729, 7.332, 10.367]], "O": [[1.24, 9.862, 4.779], [11.156, 10.428, 0.291], [3.615, 10.972, 2.954], [11.813, 7.796, 1.095], [8.774, 3.243, 3.344], [1.709, 9.413, 11.951], [6.171, 3.921, 1.937], [1.802, 7.389, 6.043], [11.283, 3.715, 7.636], [8.247, 8.077, 10.878], [3.245, 9.581, 7.192], [2.556, 2.902, 10.709], [8.257, 6.267, 5.29], [3.421, 7.389, 1.179], [9.172, 0.203, 2.693], [2.71, 1.704, 4.164], [3.61, 8.763, 4.655], [11.574, 11.397, 9.813], [8.067, 11.939, 5.193], [3.892, 8.542, 10.629], [2.702, 6.961, 8.448], [6.193, 8.074, 5.586], [4.368, 0.82, 9.774], [7.818, 6.902, 8.077], [9.412, 4.833, 9.73], [3.347, 0.099, 0.262], [5.594, 10.621, 4.89], [10.274, 1.798, 9.489], [6.421, 1.714, 4.133], [1.296, 1.745, 8.363], [7.721, 9.481, 3.826], [5.867, 8.379, 0.636], [3.629, 5.425, 10.824], [5.254, 8.303, 8.295], [0.464, 3.348, 3.184], [5.887, 10.653, 11.03], [10.916, 6.591, 7.255], [0.427, 8.737, 9.172], [0.542, 4.765, 0.326], [2.014, 4.201, 5.383], [3.354, 4.509, 1.796], [0.521, 5.637, 9.516], [11.749, 7.515, 4.385], [6.512, 10.982, 8.173], [5.737, 6.355, 3.791], [7.326, 1.417, 10.229], [10.335, 1.675, 4.614], [5.166, 3.255, 11.315], [10.577, 9.816, 2.905], [5.945, 4.878, 9.306], [11.843, 0.303, 2.877], [7.88, 5.581, 0.24], [9.628, 9.051, 5.647], [0.431, 1.614, 11.595], [4.479, 1.514, 2.131], [10.102, 9.78, 8.159], [10.121, 5.687, 1.817], [9.774, 3.051, 11.908], [8.913, 10.918, 10.438], [8.677, 7.979, 1.426], [6.722, 4.229, 4.778]], "Te": [[3.753, 7.77, 7.078], [10.496, 11.496, 3.928], [1.62, 8.078, 4.276], [1.218, 2.646, 4.824], [9.357, 6.789, 0.149], [4.015, 9.047, 0.434], [4.26, 3.937, 9.807], [10.831, 9.635, 9.913], [6.41, 6.047, 5.601], [0.433, 9.604, 1.345], [2.892, 0.472, 2.078]]}}, "run_times": ["melt and quench on the learned potential PET-MAD-S 1.6 (with VASP's single points, to correct its pressure), 6 runs (98 to 101 atoms): 6,161 to 9,582 s each on 4 vCPUs (AMD EPYC).", "r²SCAN+rVV10 relaxation in VASP, 6 runs (98 to 101 atoms): 356 to 2,754 s each on 16 vCPUs (AMD EPYC, Intel Xeon).", "r²SCAN response to a field in VASP, 4 runs (98 to 101 atoms): 1,983 to 8,737 s each on 16 vCPUs (AMD EPYC).", "r²SCAN response to a field in VASP (again, by damped steps, as the Born charges had missed their sum rule) (101 atoms): 2,978 s on 16 vCPUs (AMD EPYC).", "r²SCAN+rVV10 force constants in VASP, 2 runs (101 atoms): 490 to 979 s each on 16 vCPUs (AMD EPYC, Intel Xeon).", "r²SCAN+rVV10 elastic constants in VASP, 6 runs (98 to 101 atoms): 951 to 1,357 s each on 16 vCPUs (AMD EPYC, Intel Xeon).", "HSE06 levels in VASP, 4 runs (98 to 101 atoms): 252 to 315 s each on 16 vCPUs (AMD EPYC, Intel Xeon).", "r²SCAN optical spectrum in VASP, 4 runs (98 to 101 atoms): 486 to 1,113 s each on 16 vCPUs (AMD EPYC, Intel Xeon).", "r²SCAN response to a field in VASP (again, by damped steps, as the Born charges had missed their sum rule), with no result, 2 runs: 2,698 to 5,879 s each on 16 vCPUs (AMD EPYC, Intel Xeon)."]}